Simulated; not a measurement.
{"formula": "Cs3VO(CO3)(O2)2", "space_group": "Cm", "property": "piezoelectric response", "method": {"name": "r²SCAN, from the Berry phases and stresses of strained cells, the Born charges and the vibrations at Γ, at 0 K", "program": "dft", "known_error": "In our tests of r²SCAN on three crystals like wurtzite, d₃₃ was 2 to 20% from the measured one, and a soft crystal's coefficients, or those whose electrons' and atoms' parts largely cancel, can be much further off."}, "notes": ["The coefficients are the independent ones of one domain, in Voigt's notation, with x along a and y in the plane of a and b. e is for a held strain, and d for a free crystal. Both change sign in the inverted crystal.", "The remaining notes are on the crystal's structure and ground state.", "In a chromate or an alkali metal's vanadate, the gap in r²SCAN can be too wide, as four were by 15 to 23% in our tests."], "caution": "Some of these results are doubtful; see the notes after them.", "structure": {"cell": {"a": 9.45, "b": 10.113, "c": 6.18, "beta": 123.3}, "sites": [["Cs", "2a", 0, 0, 0], ["Cs", "4b", 0.0321, 0.2808, 0.5468], ["V", "2a", 0.4038, 0, 0.9144], ["C", "2a", 0.7264, 0, 0.2418], ["O", "2a", 0.3001, 0, 0.6001], ["O", "2a", 0.634, 0, 0.3353], ["O", "2a", 0.6404, 0, 0.9857], ["O", "2a", 0.8855, 0, 0.3765], ["O", "4b", 0.2978, 0.127, -0.003], ["O", "4b", 0.4258, 0.1896, 0.9728]], "relaxed_in": "r²SCAN", "starting_structure": "a measured one from the Crystallography Open Database"}, "values": {"largest_longitudinal_e_C_per_m2": 0.24, "largest_longitudinal_d_pC_per_N": 11.1, "largest_shear_d_pC_per_N": 20.0, "size_of_hydrostatic_d_pC_per_N": 2.0, "largest_longitudinal_g_mV_m_per_N": 150, "largest_thickness_coupling_k2_percent": null, "largest_shear_thickness_coupling_k2_percent": null, "largest_clamped_film_e31f_C_per_m2": 0.24, "largest_harvesting_figure_GPa": 0.81, "e_C_per_m2": {"e11": 0.04, "e12": -0.07, "e13": 0.12, "e15": 0.11, "e24": -0.07, "e26": -0.09, "e31": 0.09, "e32": -0.08, "e33": 0.09, "e35": 0.05}, "d_pC_per_N": null, "elastic_constants_GPa": {"C11": 34.6, "C12": 16.9, "C13": 17.6, "C22": 38.2, "C23": 25.2, "C33": 42.7, "C44": 12.9, "C55": 10.8, "C66": 5.5, "C15": -0.5, "C25": -1.0, "C35": -1.1, "C46": -1.0}}, "ground_state": {"method": "r²SCAN", "program": "dft", "energy_above_hull_meV_per_atom": 48, "magnetic_order": "none"}, "notes_on_the_results": {"notes": ["The longitudinal e is largest in size along (x, y, z) = (0.69, 0.00, 0.73), at +0.24 C/m². Of that, −0.22 comes from the electrons with the atoms held, and +0.46 from the atoms' shifts.", "The coupling k² of a plate's longitudinal thickness vibration is too unsure to count as a result, since a strain or a vibration is so soft that a small error in its stiffness would change it by more than a quarter. A shear thickness vibration's k² is too unsure to count as a result, since a small error in the forces would change it by more than a quarter.", "In a film that its substrate holds in the plane, the transverse coefficient e₃₁,f, which is the charge on its faces for a stretch in the plane, is up to 0.24 C/m² in size, with the film's normal along (x, y, z) = (0.75, 0.00, 0.67). With that normal, e₃₁,f is −0.24 C/m² for a stretch along (x, y, z) = (0.00, 1.00, 0.00), against −0.11 for one across that. Of the −0.24, +0.16 comes from the electrons with the atoms held, and −0.40 from the atoms' shifts. The harvesting figure e₃₁,f²/ε is up to 0.81 GPa, with the normal along (x, y, z) = (0.50, 0.84, 0.21), where e₃₁,f is 0.22 C/m² in size and the film's relative permittivity is 6.9.", "The strain coefficients d are too unsure to count one by one, since together they would change by more than a quarter with C₁₁, C₂₂, … C₆₆ each 1 GPa stiffer and the vibrations stiffer by their likely error. Most of that change comes from the vibrations, the lowest of which is at 47 cm⁻¹. The largest longitudinal d is less sensitive, and is 11.1 pC/N in size, with the field along (x, y, z) = (0.66, 0.00, 0.75). A plate's largest voltage coefficient g is less sensitive, and is 150 mV m/N in size, with the field along (x, y, z) = (0.66, 0.00, 0.75). The largest shear coefficient is less sensitive, and is 20.0 pC/N in size, with the field along (x, y, z) = (0.67, 0.50, 0.55). The hydrostatic coefficient, which is the polarisation that an equal pressure on all sides gives, is less sensitive, and is 2.0 pC/N in size.", "Those oversensitive figures came out as follows: the longitudinal k² 2.1% and the shear k² 4.1%."]}, "run_times": {"this_property": ["r²SCAN DFPT Γ-point phonons, permittivity and Born charges with their ground state (13 atoms, 75 k-points, further k-points of its own for the field's response): 40 s on 16 vCPUs (AMD EPYC).", "r²SCAN single point with Berry-phase polarisation, 9 runs (13 atoms, 4×4×4 k-mesh): 17 to 22 s each on 4 vCPUs (AMD EPYC), summing to 2.8 min.", "Together these used 22 vCPU-minutes."]}}